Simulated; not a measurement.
{"material": "amorphous Al₇₈Ta₁₅La₇ oxide", "family": "amorphous high-κ oxides", "design": {"base": "Al", "second": "Ta", "second_percent": 15, "third": "La", "third_percent": 7, "fourth": null, "fourth_percent": 0, "nitrogen": 0}, "nominal_atomic_percent": {"Al": 29.43, "La": 2.64, "O": 62.26, "Ta": 5.66}, "method": "One cell of this glass, which learned potentials quenched from the melt and DFT then relaxed. One cell's values scatter about the glass's. Springs kept the hot anions from pairing. So fast a quench leaves more disorder than a real glass has, and the composition may really crystallise or unmix. VASP then calculated the cells in r²SCAN+rVV10 at one k-point, without spin. A cell counts as relaxed if no force is over 0.15 eV/Å. A learned potential proposes how the ions follow a strain or a field, and directions in which it slides are pinned. That can leave one cell's modulus a fifth too high. The moduli are Voigt's averages, an upper bound. Neighbours are counted within 1.32 times the cation's usual distance to its three nearest anions, and their means are over the cations. The mean bond length averages each kind of bond's median. The formation energy is from the elements' crystals and molecules, whose runs had their own cutoff and k-meshes, with no correction. The electrons' responses are plain r²SCAN's. The spectrum is of independent electrons on a finer mesh, with the empty bands raised by HSE06's shift. Tauc's line is fitted where α is 30,000 to 200,000 per cm, and no gap is given where it ends well below the cells' lowest transitions. The index is at 633 nm, from ε∞ in a finite field, with that spectrum's dispersion.", "check_against_measurements": {"summary": "Against measurements on dense films and bulk glasses of oxides and oxynitrides, this method's mean error, and its root-mean-square error in a change, were: density 1% low and 5% (45 cases); Young's modulus 18% low and 21% (29 cases); index 1% high and 3% (34 cases); dielectric constant κ 3% low and 37% (76 cases); Tauc gap 13% low and 23% (31 cases, and 1 with no value). Over amorphous materials of all sorts, they were 1% high and 2% for 50 bond lengths, and 1% high and 13% for 53 coordination numbers. No formation energy or thermal conductivity was compared.", "properties": {"density": {"bar": "met", "least_change_taken_as_resolved": "12%"}, "Young's modulus": {"bar": "missed, with an error in a change of 21% (23% among films), against a bar of 11% and 64% for predicting no change", "least_change_taken_as_resolved": "26%"}, "refractive index": {"bar": "missed, with an error in a change of 4.1% among films, against a bar of 3.5% and 19% for predicting no change", "least_change_taken_as_resolved": "7%"}, "dielectric constant κ": {"bar": "missed, with an error in a change of 37% (45% among films), against a bar of 15% and 90% for predicting no change", "least_change_taken_as_resolved": "57%"}, "Tauc gap": {"bar": "missed, with an error in a change of 23%, against a bar of 9% and 39% for predicting no change", "least_change_taken_as_resolved": "26%"}, "mean bond length": {"bar": "missed, with an error in a change of 2.7% among films, against a bar of 2% and 22% for predicting no change", "least_change_taken_as_resolved": "4%"}, "mean coordination number": {"bar": "missed, with an error in a change of 13% (15% among films), against a bar of 10% and 69% for predicting no change", "least_change_taken_as_resolved": "17%"}}}, "atoms_in_the_cell": {"Al": 30, "La": 3, "O": 62, "Ta": 5}, "density_g_per_cm3": 4.502, "youngs_modulus_gpa": 142.428, "mean_coordination": 5.053, "mean_bond_length_angstrom": 1.941, "formation_energy_ev_per_atom": -3.229, "bulk_modulus_gpa": 106.386, "shear_modulus_gpa": 55.772, "failures": [], "structure_from_the_learned_potential": {"cubic_cell_side_angstrom": 10.499, "positions_angstrom": {"Al": [[7.942, 5.417, 5.232], [5.872, 0.738, 6.899], [7.095, 1.914, 9.54], [5.826, 6.436, 1.133], [5.916, 7.756, 5.676], [4.882, 3.064, 8.238], [4.329, 9.047, 7.59], [9.697, 0.104, 3.185], [4.65, 5.742, 7.715], [4.679, 5.615, 4.446], [8.298, 3.165, 7.537], [9.829, 8.028, 4.572], [0.003, 8.033, 9.571], [8.605, 3.061, 3.005], [1.801, 9.603, 5.257], [3.661, 3.058, 5.481], [8.972, 7.114, 1.57], [3.628, 7.988, 3.374], [9.858, 0.456, 7.757], [6.973, 4.892, 9.745], [8.985, 10.125, 0.566], [6.144, 1.473, 3.9], [5.683, 3.726, 2.13], [2.54, 0.998, 7.071], [7.639, 9.658, 5.643], [3.647, 2.384, 0.101], [9.763, 6.071, 7.061], [4.66, 10.035, 10.131], [3.341, 5.221, 1.892], [3.051, 7.125, 9.908]], "La": [[3.023, 1.098, 2.907], [1.085, 5.698, 4.186], [7.361, 8.497, 8.684]], "O": [[3.319, 3.368, 9.159], [4.345, 7.302, 4.831], [8.455, 4.786, 6.883], [6.885, 0.879, 5.339], [2.941, 9.499, 3.828], [1.598, 4.678, 1.819], [4.875, 8.019, 2.139], [4.059, 6.129, 0.507], [5.433, 0.233, 2.877], [0.676, 4.352, 9.341], [4.335, 1.809, 6.952], [5.099, 7.377, 7.35], [6.124, 9.467, 0.433], [5.779, 4.629, 8.467], [8.233, 10.096, 2.189], [6.682, 8.693, 4.211], [9.146, 8.358, 0.258], [7.545, 7.95, 6.423], [0.812, 0.338, 4.011], [8.337, 10.234, 7.262], [3.95, 4.283, 6.877], [10.344, 1.709, 9.084], [2.436, 0.734, 8.844], [3.262, 4.564, 4.535], [7.256, 7.277, 1.929], [8.04, 0.554, 9.956], [3.831, 8.623, 9.366], [9.59, 7.156, 8.367], [9.125, 9.604, 4.62], [0.684, 3.442, 4.402], [9.471, 2.146, 6.699], [0.004, 9.768, 9.119], [9.584, 5.64, 0.808], [4.796, 2.523, 4.213], [2.711, 6.626, 2.846], [0.871, 5.385, 6.807], [5.091, 5.322, 2.754], [4.016, 3.363, 1.569], [2.984, 9.748, 6.658], [8.45, 4.511, 3.882], [9.556, 3.007, 1.531], [1.663, 2.752, 7.087], [0.038, 0.173, 1.286], [5.35, 10.375, 8.508], [2.488, 1.656, 5.207], [8.059, 3.49, 9.329], [0.766, 0.32, 6.58], [6.507, 4.641, 0.9], [5.592, 9.542, 6.31], [1.705, 2.368, 0.562], [5.408, 2.271, 9.891], [3.078, 6.015, 8.495], [9.357, 6.528, 5.383], [0.962, 8.084, 5.188], [9.284, 1.697, 3.905], [1.419, 7.436, 10.282], [3.631, 0.615, 0.606], [9.964, 7.435, 2.945], [6.908, 2.567, 2.704], [6.771, 2.155, 7.71], [6.693, 6.624, 9.934], [6.222, 5.773, 5.337]], "Ta": [[1.063, 0.838, 10.097], [0.331, 1.903, 5.259], [0.22, 4.177, 0.699], [1.98, 4.365, 8.001], [6.43, 9.156, 2.358]]}}, "structure_relaxed_by_dft": {"cubic_cell_side_angstrom": 10.483, "positions_angstrom": {"Al": [[7.917, 5.403, 5.226], [5.873, 0.742, 6.886], [7.084, 1.907, 9.544], [5.812, 6.42, 1.143], [5.905, 7.748, 5.665], [4.885, 3.054, 8.233], [4.32, 9.036, 7.575], [9.692, 0.094, 3.17], [4.666, 5.736, 7.705], [4.665, 5.594, 4.446], [8.284, 3.165, 7.537], [9.796, 8.017, 4.57], [0.005, 8.017, 9.554], [8.577, 3.046, 2.988], [1.789, 9.594, 5.257], [3.655, 3.055, 5.476], [8.959, 7.093, 1.559], [3.625, 7.98, 3.365], [9.842, 0.461, 7.747], [6.975, 4.886, 9.746], [8.973, 10.105, 0.57], [6.129, 1.47, 3.894], [5.672, 3.714, 2.137], [2.539, 1.009, 7.056], [7.627, 9.649, 5.635], [3.633, 2.389, 0.102], [9.75, 6.064, 7.039], [4.649, 10.029, 10.109], [3.331, 5.204, 1.89], [3.053, 7.113, 9.894]], "La": [[3.015, 1.093, 2.907], [1.087, 5.708, 4.178], [7.348, 8.479, 8.671]], "O": [[3.321, 3.366, 9.141], [4.341, 7.289, 4.817], [8.445, 4.78, 6.874], [6.876, 0.887, 5.331], [2.931, 9.48, 3.828], [1.587, 4.676, 1.81], [4.864, 7.999, 2.12], [4.049, 6.105, 0.503], [5.408, 0.227, 2.883], [0.695, 4.371, 9.316], [4.333, 1.813, 6.934], [5.102, 7.375, 7.343], [6.111, 9.467, 0.429], [5.784, 4.616, 8.462], [8.217, 10.077, 2.186], [6.665, 8.677, 4.202], [9.135, 8.343, 0.253], [7.545, 7.932, 6.395], [0.813, 0.33, 4.006], [8.321, 10.222, 7.25], [3.959, 4.282, 6.863], [10.342, 1.71, 9.068], [2.454, 0.732, 8.823], [3.238, 4.554, 4.528], [7.245, 7.263, 1.931], [8.044, 0.551, 9.936], [3.828, 8.612, 9.352], [9.58, 7.145, 8.349], [9.107, 9.597, 4.61], [0.666, 3.46, 4.422], [9.446, 2.142, 6.692], [0.017, 9.751, 9.097], [9.556, 5.618, 0.799], [4.802, 2.544, 4.21], [2.714, 6.615, 2.839], [0.876, 5.386, 6.781], [5.081, 5.314, 2.755], [3.998, 3.359, 1.577], [2.98, 9.74, 6.643], [8.382, 4.487, 3.868], [9.538, 2.981, 1.526], [1.673, 2.745, 7.067], [0.047, 0.157, 1.294], [5.34, 10.365, 8.489], [2.487, 1.649, 5.192], [8.055, 3.483, 9.33], [0.766, 0.328, 6.571], [6.497, 4.628, 0.908], [5.59, 9.53, 6.295], [1.696, 2.368, 0.557], [5.395, 2.258, 9.891], [3.084, 6.02, 8.47], [9.344, 6.499, 5.356], [0.941, 8.077, 5.204], [9.268, 1.69, 3.893], [1.42, 7.427, 10.272], [3.603, 0.611, 0.602], [9.942, 7.445, 2.934], [6.892, 2.533, 2.674], [6.756, 2.158, 7.711], [6.683, 6.615, 9.929], [6.196, 5.749, 5.356]], "Ta": [[1.077, 0.816, 10.076], [0.313, 1.901, 5.247], [0.222, 4.15, 0.683], [1.995, 4.375, 7.967], [6.42, 9.141, 2.347]]}}, "run_times": ["melt and quench on the learned potential PET-MAD-S 1.6 (with VASP's single points, to correct its pressure), 6 runs (100 to 101 atoms): 4,938 to 5,905 s each on 4 vCPUs (AMD EPYC, Intel Xeon).", "r²SCAN+rVV10 relaxation in VASP, 6 runs (100 to 101 atoms): 326 to 703 s each on 16 vCPUs (AMD EPYC, Intel Xeon).", "r²SCAN response to a field in VASP, 4 runs (100 to 101 atoms): 1,532 to 1,843 s each on 16 vCPUs (AMD EPYC).", "r²SCAN+rVV10 force constants in VASP, 4 runs (100 to 101 atoms): 526 to 903 s each on 16 vCPUs (AMD EPYC, Intel Xeon).", "r²SCAN+rVV10 elastic constants in VASP, 6 runs (100 to 101 atoms): 844 to 1,369 s each on 16 vCPUs (AMD EPYC, Intel Xeon).", "HSE06 levels in VASP, 4 runs (100 to 101 atoms): 163 to 249 s each on 16 vCPUs (AMD EPYC, Intel Xeon).", "r²SCAN optical spectrum in VASP, 4 runs (100 to 101 atoms): 662 to 944 s each on 16 vCPUs (AMD EPYC)."]}